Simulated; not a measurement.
{"formula": "Na2PbNpF8", "space_group": "Pmmm", "property": "refractive index and optical absorption", "method": {"name": "r²SCAN by independent particles, moved to HSE06's gap, without excitons, local fields, phonons or spin–orbit coupling", "program": "dft", "known_error": "We have no test on magnets, and in our tests on 54 other crystals with direct gaps over 1.2 eV, it missed the refractive index measured below the gap by 3% on average."}, "notes": ["Spin–orbit coupling, which is left out, splits a partly filled f shell, and may change the gap and this spectrum markedly.", "The onsets share the error of HSE06's gap. We have no test on such magnets, and in our tests on four magnetic dioxides of actinides HSE06 missed the measured gap by 0.3 eV on average.", "Coordinates of k are in the reciprocal axes of the conventional cell.", "The remaining notes are on the crystal's structure and ground state.", "A partly filled 5f shell has several states in r²SCAN, and a calculation can end in one that is up to 0.1 eV per atom above the lowest, with another gap and another ranking of the magnetic orders.", "The ground state's moments on neptunium are the spins alone, without the orbital moments that spin–orbit coupling brings. The real moments on neptunium, and their order, may be quite different, or they may vanish.", "r²SCAN puts the filled 5f levels of neptunium too high and the empty ones too low, so the real gap may be much wider than r²SCAN's, as it was by 1.5 to 2 eV in our tests of three dioxides.", "r²SCAN can choose the wrong magnetic order, or give one to a crystal that really has none."], "caution": "Some of these results are doubtful; see the notes after them.", "structure": {"cell": {"a": 3.968, "b": 5.605, "c": 8.012}, "sites": [["Na", "2q", 0, 0, 0.2326], ["Pb", "1f", 0.5, 0.5, 0], ["Np", "1h", 0.5, 0.5, 0.5], ["F", "2m", 0, 0.2425, 0], ["F", "2n", 0, 0.2776, 0.5], ["F", "4v", 0.5, 0.2583, 0.2819]], "relaxed_in": "r²SCAN", "starting_structure": "a calculated one from the Alexandria database"}, "values": {"refractive_index_at_long_wavelengths": 1.58, "electronic_permittivity": 2.51, "refractive_index_at_589_nm": 1.6, "refractive_index_at_589_nm_by_polarisation": {"along a": 1.6, "along b": 1.58, "along c": 1.62}, "birefringence_at_long_wavelengths": 0.03, "birefringence_at_589_nm": 0.036, "abbe_number": 44, "onset_of_direct_absorption_at_1_per_μm_eV": 3.45, "onset_above_band_gap_eV": 0.2, "onset_of_direct_absorption_at_10_per_μm_eV": 7.2, "direct_absorption_at_589_nm_per_μm": 0, "efficiency_of_an_ideal_solar_cell_0.5_μm_thick_by_direct_absorption_percent": 1.0}, "ground_state": {"method": "r²SCAN", "program": "dft", "energy_above_hull_meV_per_atom": 26, "magnetic_order": "ferromagnetic", "kind_of_order_is_decided_in_this_method": false}, "notes_on_the_results": {"notes": ["Every transition is moved up by 1.67 eV, which makes the least direct gap 3.25 eV, as in HSE06. That is also its band gap.", "The transition across r²SCAN's least direct gap, at the zone-boundary point k = (0.5, 0.5, 0), is forbidden or nearly so: its Kane energy 2|p|²/m is under 0.01 eV. No transition at that point up to 3.0 eV higher has a mean Kane energy of 1 eV.", "Some polarisation reaches 1 per μm at 3.43 eV, and each has done so by 5.84 eV. But they don't all reach it at once until 6.42 eV. By axis, it is first reached at 3.64 eV along a, 5.84 eV along b and 3.43 eV along c.", "Up to 10 eV, the mean ε₂, smoothed by 0.1 eV, has peaks of 0.16 at 3.8 eV and 3.2 at 8.0 eV.", "The shift exceeds the gap that it corrects, so the strength of the absorption near the edge is uncertain. Where that absorption is strong, the index is uncertain too, even at long wavelengths. In a magnet one shift for all transitions is crude, and those within an ion's own shell, which colour many such crystals, are missing. With Pb and Np, spin–orbit coupling could lower the edge by anything from almost nothing to about 1.2 eV, and no value from this spectrum is corrected for that. If p, d or f levels of Pb and Np form a band edge, spin–orbit coupling mixes them, which can brighten a weak or forbidden transition, though not one that parity forbids, and can shrink the spread between polarisations. r²SCAN misplaces the f levels of Np, so the transitions from or to them are unreliable.", "The remaining notes are on the crystal's structure and ground state.", "The magnetic order is undecided, since the lowest states are too close to rank with confidence."]}, "run_times": {"this_property": ["HSE06 single point with band energies, 2 runs (12 atoms, 54 k-points, bands at 6 k-points, spin-polarised): 90 s to 2.2 min each on 16 vCPUs.", "PBEsol+U single point, 2 runs (12 atoms, 18 k-points, spin-polarised): 13 to 16 s each on 4 vCPUs (Intel Xeon).", "PBEsol+U search for the lowest filling of the orbitals (12 atoms, 18 k-points, spin-polarised, light settings): 53 s on 4 vCPUs (Intel Xeon).", "r²SCAN single point with independent-particle optics, 2 runs (12 atoms, 240 k-points, spin-polarised): 25 s (1 k-point for the optics, 30 empty bands) and 3.2 min (50 empty bands, k·p interpolation between the k-points) on 16 vCPUs (Intel Xeon).", "Together these used 2.1 vCPU-hours."]}}